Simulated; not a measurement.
{"formula": "Ni6Ge2Sb", "space_group": "P-62m", "property": "Mössbauer parameters", "of": {"nucleus": "121Sb"}, "method": {"name": "r²SCAN", "program": "dft", "known_error": "In our tests its isomer shifts missed 16 measured ones by 0.5 mm/s on average, and its quadrupole couplings missed 83 measured ones of various elements, three of them Sb's, by 10% in the median."}, "notes": ["The parameters are for atoms at rest. Velocities are for the γ ray of 37.13 keV. The coupling is eQVzz, for the ground level's tabulated quadrupole moment Q of −543 mb (Stone, IAEA, INDC(NDS)-0833, 2021).", "The isomer shift is against InSb, from the density at the nucleus by a straight line that is fitted to the measured shifts of 16 sites. In our tests that line put InSb itself at +0.47 mm/s, and not at zero. How well it ranks similar crystals hasn't been tested.", "Spin–orbit coupling is left out, which can move the gradients at and beside Sb. In our tests it moved some heavy elements' by next to nothing, and Bi's in Bi₂Se₃ by over half."], "values": {"sites": {"Sb": {"isomer_shift_mm_per_s": 2.62, "quadrupole_coupling_mm_per_s": -7.49, "Vzz_1e21_V_per_m2": 17.1, "asymmetry": 0, "Vzz_axis": "along c"}}}, "structure": {"cell": {"a": 6.651, "c": 2.956}, "sites": [["Ni", "3f", 0.3062, 0, 0], ["Ni", "3g", 0.6198, 0, 0.5], ["Ge", "2c", "1/3", "2/3", 0], ["Sb", "1b", 0, 0, 0.5]], "relaxed_in": "r²SCAN", "starting_structure": "a guess, made by putting other elements into another crystal's structure, and relaxing or resizing it with learned potentials"}, "ground_state": {"method": "r²SCAN", "program": "dft", "energy_above_hull_meV_per_atom": 115, "magnetic_order": "none"}, "notes_on_the_results": {"notes": ["By Löwdin's projections, Sb's valence shell holds 1.57 s and 3.69 p electrons, of which the p orbital along the axis of Vzz holds 1.08 electrons, and the two across it 1.30 each on average. These counts move charge from anions to cations, so they compare only between sites with like neighbours, and to about 0.03 electron. In our tests such counts followed large changes of a gradient, but not always those of about 10%. In a few test crystals an s electron was worth about −19 mm/s of shift, and a p electron +1."]}, "run_times": {"this_property": ["r²SCAN single point with electric field gradients (9 atoms, 4,116 k-points): 27 s on 16 vCPUs (AMD EPYC).", "r²SCAN single point with electric field gradients (9 atoms, 2,100 k-points): 64 s on 4 vCPUs (Intel Xeon).", "r²SCAN single point (9 atoms, 1,088 k-points): 98 s on 4 vCPUs (Intel Xeon).", "Together these used 18 vCPU-minutes."]}}